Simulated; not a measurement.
{"formula": "Sr2RuRhSi2", "space_group": "P-4m2", "property": "magnetic ground state among collinear orders", "method": {"name": "r²SCAN", "program": "dft", "known_error": "On metals with no moment on V to Ni or in an f shell in our tests, it told rightly whether a magnet has a net moment or is an antiferromagnet in 4 of 7, gave moments to 7 of 18 that have no magnetic order, and made weak magnets' moments several times too large. Its competing phases and elements may have used any of our builds. Put on one zero, their energies agreed within 0.13 meV per atom in nine of ten, but about one magnetic run in fifty ended in another state."}, "notes": ["The moments are spins alone, and a site's is that within a sphere whose radius is about 0.4 of its atom's shortest bond.", "The polarisation is averaged over about 0.1 eV."], "caution": "Some of these results are doubtful; see the notes after them.", "values": {"magnetic_order": "ferromagnetic", "kind_of_order_is_decided_in_this_method": true, "net_moment_μB_per_formula_unit": 0.6, "magnetisation_T": 0.047, "site_moments_μB": {"Sr": 0.06}, "spin_polarisation_at_fermi_level_percent": 23, "list_of_orders": [{"order": "parallel spins", "energy_meV_per_magnetic_atom": 0}, {"order": "no moments", "energy_meV_per_magnetic_atom": 4.7}]}, "structure": {"cell": {"a": 4.175, "c": 8.55}, "sites": [["Sr", "2g", 0, 0.5, 0.2993], ["Ru", "1a", 0, 0, 0], ["Rh", "1b", 0.5, 0.5, 0], ["Si", "2g", 0, 0.5, 0.8684]], "relaxed_in": "r²SCAN", "starting_structure": "a calculated one from the Open Quantum Materials Database"}, "ground_state": {"method": "r²SCAN", "program": "dft", "energy_above_hull_meV_per_atom": 0}, "notes_on_the_results": {"notes": ["By their coarse meshes of k-points, the list's energies can be several meV off.", "DFT often gives a metal weak moments that the real one lacks, so this one's may not be real.", "This is the lowest state found from seven collinear starts. The list's distances and energies, per Sr, are from rougher runs with fewer k-points, on the structure relaxed from parallel spins. With the two compared states relaxed and with the full k-points, the best other state lies 11.0 meV per Sr higher. Most of the moment lies outside the spheres of the atoms that count as magnetic, so these energies aren't couplings between those atoms' spins."]}}